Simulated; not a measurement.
{"formula": "Mg3TeO6", "space_group": "R-3", "property": "electric field gradients and quadrupole couplings", "method": {"name": "r²SCAN", "program": "dft", "known_error": "In our tests on 74 crystals, 83 quadrupole couplings of various elements lay typically 10% from the measured ones, and within 25% four times in five, though small ones can be far off."}, "notes": ["The gradients are for atoms at rest. Vzz is the tensor's principal value of largest size. A coupling is the size of eQVzz/h, for the isotope's tabulated quadrupole moment Q (Stone, IAEA, INDC(NDS)-0833, 2021). A site's number counts its element's sites in the structure's order.", "Spin–orbit coupling is left out, which can move the gradients at and beside Te. In our tests it moved some heavy elements' by next to nothing, and Bi's in Bi₂Se₃ by over half.", "The remaining notes are on the crystal's structure and ground state.", "The gap in r²SCAN is typically 20 to 30% too narrow, by our tests."], "caution": "The crystal's structure or ground state is in some doubt; see the notes after the results.", "structure": {"cell": {"a": 8.6, "c": 10.322}, "sites": [["Mg", "18f", 0.0404, 0.2653, 0.2111], ["Te", "3a", 0, 0, 0], ["Te", "3b", 0, 0, 0.5], ["O", "18f", 0.025, 0.1857, 0.8844], ["O", "18f", 0.0291, 0.2017, 0.4006]], "relaxed_in": "r²SCAN", "starting_structure": "a calculated one from the Materials Project"}, "values": {"sites": {"Mg": {"Vzz_1e21_V_per_m2": -0.98, "asymmetry": 0.7, "Vzz_axis": "at right angles to c", "isotope": "25Mg", "quadrupole_coupling_size_MHz": 4.74, "highest_NQR_line_MHz": 1.32}, "Te1": {"Vzz_1e21_V_per_m2": -1.19, "asymmetry": 0.0}, "Te2": {"Vzz_1e21_V_per_m2": 1.59, "asymmetry": 0.0}, "O1": {"Vzz_1e21_V_per_m2": 9.99, "asymmetry": 0.17, "isotope": "17O", "quadrupole_coupling_size_MHz": 6.18, "highest_NQR_line_MHz": 1.84}, "O2": {"Vzz_1e21_V_per_m2": 10.0, "asymmetry": 0.13, "isotope": "17O", "quadrupole_coupling_size_MHz": 6.2, "highest_NQR_line_MHz": 1.85}}}, "ground_state": {"method": "r²SCAN", "program": "dft", "energy_above_hull_meV_per_atom": 0, "magnetic_order": "none"}, "notes_on_the_results": {"notes": ["The remaining notes are on the crystal's structure and ground state.", "Learned potentials relaxed some other structures of this formula and put them higher, and DFT didn't calculate them, so one may still be lower."]}, "run_times": {"this_property": ["r²SCAN single point with electric field gradients (20 atoms, 196 k-points): 5 s on 16 vCPUs (AMD EPYC)."]}}